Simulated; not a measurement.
{"formula": "SrAu5Al3", "space_group": "Cmcm", "property": "relaxed structure and formation energy", "method": {"name": "r²SCAN", "program": "our DFT code", "known_error": "On alloys and other crystals with few anions or none in our tests, it missed measured formation enthalpies by 0.05 eV per atom and volumes by 1.5% on average. Its competing phases and elements may have used any of our builds. Put on one zero, their energies agreed within 0.13 meV per atom in nine of ten, but about one magnetic run in fifty ended in another state."}, "notes": ["The values with spin–orbit coupling rest on a further run, with no atom moved. All the others leave it out. In our tests on six compounds, our DFT code and VASP differed by 0.01 eV per atom on average in the coupling's effect on the formation energy.", "The hull is built from a list of measured and predicted phases of these elements, in the same method. Most of those were relaxed by a learned potential and then loosely by DFT, which in a few left the potential's cell as it was.", "In our tests the cohesive energies of 22 transition metals missed by 0.4 eV per atom on average, and a compound carries its elements' errors in proportion.", "The states at the Fermi level are averaged over about 0.1 eV.", "A label such as Au1 counts that element's sites, in the structure's order.", "The formation energy is relative to fcc Sr (ferromagnetic in r²SCAN, unlike the real metal; the moments lower that metal by about 8 meV per Sr atom), fcc Au and fcc Al.", "Our list of phases has no other structure of this formula, so none was compared."], "structure": {"cell": {"a": 4.069, "b": 13.308, "c": 13.446}, "sites": [["Sr", "4c", 0, 0.17, 0.25], ["Au", "4a", 0, 0, 0], ["Au", "8f", 0, 0.1991, 0.5852], ["Au", "8f", 0, 0.474, 0.1496], ["Al", "4c", 0, 0.8955, 0.25], ["Al", "8f", 0, 0.3748, 0.5265]], "relaxed_in": "r²SCAN", "before_relaxation": {"source": "a calculated one from the Alexandria database", "space_group": "Cmcm", "cell": {"a": 4.1, "b": 13.384, "c": 13.643}, "sites": [["Sr", "4c", 0, 0.1726, 0.25], ["Au", "4a", 0, 0, 0], ["Au", "8f", 0, 0.1985, 0.5891], ["Au", "8f", 0, 0.4791, 0.1499], ["Al", "4c", 0, 0.9013, 0.25], ["Al", "8f", 0, 0.3723, 0.5233]]}}, "values": {"formation_energy_eV_per_atom": -0.53, "energy_above_hull_meV_per_atom": 47, "cohesive_energy_eV_per_atom": 3.83, "band_gap_eV": 0.0, "states_at_fermi_level_per_eV_per_atom": 0.34, "unenhanced_sommerfeld_coefficient_mJ_per_K2_per_mol_of_atoms": 0.8, "density_g_per_cm3": 10.52, "volume_Å3_per_atom": 20.22, "magnetic_order": "none", "formation_energy_with_spin_orbit_eV_per_atom": -0.554, "band_gap_with_spin_orbit_eV": 0.0, "states_at_fermi_level_with_spin_orbit_per_eV_per_atom": 0.34, "dimensions_of_bonding": 3, "is_polar": false, "nearest_neighbours_Å": {"Au–Al": 2.47, "Sr–Au": 3.48}, "neighbours": {"Sr": "8 Au (4 at 3.48 and 4 at 3.57 Å), 7 Al (2 at 3.63, 1 at 3.65 and 4 at 3.68 Å) and 2 Sr at 4.07 Å [2 more Au at 4.05 Å]", "Au1": "4 Al at 2.65 Å and 6 Au (4 at 2.88 and 2 at 2.89 Å)", "Au2": "4 Al (1 at 2.47, 1 at 2.55 and 2 at 2.71 Å), 5 Au (1 at 2.89, 2 at 3.19 and 2 at 3.35 Å) and 2 Sr at 3.48 Å", "Au3": "4 Al (1 at 2.61, 2 at 2.66 and 1 at 2.71 Å), 5 Au (1 at 2.70, 2 at 2.88 and 2 at 3.19 Å) and 2 Sr at 3.57 Å", "Al1": "6 Au (2 at 2.55 and 4 at 2.66 Å) and 3 Sr (2 at 3.63 and 1 at 3.65 Å) [2 more Au at 3.64 Å]", "Al2": "7 Au at 2.47 to 2.71 Å, 1 Al at 3.41 Å and 2 Sr at 3.68 Å"}, "lowest_mixture_of_other_formulas": [{"formula": "SrAu3Al2", "space_group": "Pnma", "share_of_atoms": 0.476, "formation_energy_eV_per_atom": -0.698, "structure_is_from": "the Materials Project"}, {"formula": "Au7Al4", "space_group": "P2_1/m", "share_of_atoms": 0.349, "formation_energy_eV_per_atom": -0.349, "structure_is_from": "our own calculations"}, {"formula": "Sr2Au6Al3", "space_group": "R-3c", "share_of_atoms": 0.175, "formation_energy_eV_per_atom": -0.702, "structure_is_by_analogy": true}], "energy_above_that_mixture_meV_per_atom": 47}, "notes_on_the_results": {"notes": ["DFT reaches this structure both by itself and after a learned potential has taken the relaxation's first steps. No distortion of lower symmetry was looked for, except any that an order of spins or orbitals brings, so the crystal may be unstable against one.", "No lower state came from starting with parallel spins."]}, "run_times": {"relaxation_and_ground_state": ["The learned potential PET-MAD, first guess at the structure, which DFT may not use (18 atoms): 12 s on 4 vCPUs (Intel Xeon).", "Our DFT code, r²SCAN single point, 3 runs (18 atoms): from 25 s (96 k-points, light settings) to 35 s (24 k-points, spin-polarised) on 4 vCPUs (Intel Xeon), summing to 95 s.", "Our DFT code, r²SCAN single point, 3 runs (18 atoms): from 11 s (96 k-points, spin-polarised, light settings) to 18 s (240 k-points) on 16 vCPUs (Intel Xeon), summing to 42 s.", "Our DFT code, r²SCAN relaxation, 3 runs (18 atoms): from 11 s (48 k-points, 5 steps) to 54 s (240 k-points, 6 steps) on 16 vCPUs (Intel Xeon), summing to 90 s.", "Our DFT code, r²SCAN single point with band energies (18 atoms, 180 k-points, bands at 124 k-points): 27 s on 16 vCPUs (Intel Xeon).", "Our DFT code, r²SCAN single point with density of states (18 atoms, 96 k-points, 768-point k-mesh for the density of states): 20 s on 16 vCPUs (Intel Xeon).", "Our DFT code, r²SCAN+SOC single point with density of states (18 atoms, 96 k-points, 768-point k-mesh for the density of states): 2.0 min on 16 vCPUs (Intel Xeon).", "Together these used 87 vCPU-minutes."]}}